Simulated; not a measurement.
{"formula": "Ag5ZnF8", "space_group": "I-4", "property": "refractive index and optical absorption", "method": {"name": "r²SCAN by independent particles, moved to HSE06's gap, without excitons, local fields, phonons or spin–orbit coupling", "program": "dft", "known_error": "We have no test on magnets, and in our tests on 54 other crystals with direct gaps over 1.2 eV, it missed the refractive index measured below the gap by 3% on average."}, "notes": ["The onsets share the error of HSE06's gap. We have no test on such magnets, and in our tests on 44 magnetic insulators of 3d metals HSE06 missed the measured gap by 0.7 eV on average.", "Coordinates of k are in the reciprocal axes of the conventional cell.", "The remaining notes are on the crystal's structure and ground state.", "r²SCAN can choose the wrong magnetic order, or give one to a crystal that really has none."], "caution": "Some of these results are doubtful; see the notes after them.", "structure": {"cell": {"a": 6.774, "c": 7.94}, "sites": [["Ag", "2a", 0, 0, 0], ["Ag", "8g", 0.0806, 0.2524, 0.6359], ["Zn", "2c", 0, 0.5, 0.25], ["F", "8g", 0.057, 0.2222, 0.3083], ["F", "8g", 0.0584, 0.3071, 0.9744]], "relaxed_in": "r²SCAN", "starting_structure": "a calculated one from the Alexandria database"}, "values": {"refractive_index_at_long_wavelengths": 2.11, "electronic_permittivity": 4.43, "refractive_index_at_589_nm": 3.34, "refractive_index_at_589_nm_by_polarisation": {"across c": 3.88, "along c": 1.87}, "birefringence_at_long_wavelengths": 0.374, "birefringence_at_589_nm": 2.005, "abbe_number": null, "onset_of_direct_absorption_at_1_per_μm_eV": 1.91, "onset_above_band_gap_eV": 0.21, "onset_of_direct_absorption_at_10_per_μm_eV": 1.99, "direct_absorption_at_589_nm_per_μm": 39, "efficiency_of_an_ideal_solar_cell_0.5_μm_thick_by_direct_absorption_percent": 21.0}, "ground_state": {"method": "r²SCAN", "program": "dft", "energy_above_hull_meV_per_atom": 26, "magnetic_order": "ferromagnetic", "kind_of_order_is_decided_in_this_method": false}, "notes_on_the_results": {"notes": ["Every transition is moved up by 1.13 eV, which makes the least direct gap 1.91 eV, as in HSE06. The band gap in HSE06 is 1.69 eV, and without a phonon or the flip of a spin nothing is absorbed between the two.", "The transition across r²SCAN's least direct gap, at the zone-boundary point k = (0, 0, 1), is weak: its Kane energy 2|p|²/m is 0.04 eV, as a mean over polarisations (0.00 across c and 0.12 along c). No transition at that point up to 3.0 eV higher has a mean Kane energy of 1 eV. But absorption is strong just above that gap, so the transition across the least direct gap doesn't describe the edge.", "The polarisations' onsets lie close together: their spread, from where one reaches 1 per μm to where all do, is 0.01 eV.", "Up to 9 eV, the mean ε₂, smoothed by 0.1 eV, has peaks of 9.3 at 2.2 eV, 0.54 at 4.0 eV and 2.0 at 6.1 eV.", "Light of 589 nm lies above the direct gap, so the index there is the real part of a complex one, which we haven't tested and which can change fast with the wavelength. The mean index doesn't rise from 656 nm to 486, where it is 3.03 and 1.19, so it has no Abbe number.", "Sunlight (AM1.5G) offers 22.7 mA/cm² above the band gap of 1.69 eV, of which a film 500 nm thick on a mirror, with no reflection at its front, absorbs 16.5 by direct transitions. With only the radiative loss of a perfect absorber with that gap, a film's efficiency would be 21.0%. That is as uncertain as the absorption near the edge.", "The shift exceeds the gap that it corrects, so the strength of the absorption near the edge is uncertain. Where that absorption is strong, the index is uncertain too, even at long wavelengths. In a magnet one shift for all transitions is crude, and those within an ion's own shell, which colour many such crystals, are missing.", "The remaining notes are on the crystal's structure and ground state.", "The crystal's relaxation moved far from the starting structure.", "The magnetic order is undecided, since the lowest states are too close to rank with confidence.", "The gap depends on the order: in r²SCAN and on the same k-points, another state, with opposed spins and no net moment, has a gap that is 0.09 eV wider.", "Without a U, the gap in r²SCAN of a compound with moments on an open d shell can be several times too narrow."]}, "run_times": {"this_property": ["HSE06 single point with band energies (14 atoms, 45 k-points, bands at 4 k-points, spin-polarised): 61 s on 16 vCPUs (AMD EPYC).", "r²SCAN single point with independent-particle optics (14 atoms, 192 k-points, 123 bands, k·p interpolation between the k-points, spin-polarised): 95 s on 4 vCPUs (AMD EPYC).", "r²SCAN single point with independent-particle optics (14 atoms, 192 k-points, 1 k-point for the optics, 19 empty bands, spin-polarised): 22 s on 16 vCPUs (AMD EPYC).", "Together these used 28 vCPU-minutes."]}}